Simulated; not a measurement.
{"formula": "Hf4N3", "space_group": "R3m", "property": "orbital make-up of the electronic states", "method": {"name": "r²SCAN, with Löwdin's projections of the states", "program": "our DFT code", "known_error": "In our tests on 61 crystals, our DFT code and VASP agreed within 0.05 eV on a centre and 1 point on a share nine times in ten, but another choice of orbitals often changes a share by 10 to 60% of itself, and typically moves a centre by 0.1 eV, or by 0.3 for an early metal's d and 0.7 for a metal's p."}, "notes": ["Our DFT code projects the states on free atoms' orbitals, made orthogonal by Löwdin's method, and our own script averages over energy, so counts and shares are approximate.", "A shell's centre is the mean energy of the middle 80% of its filled states, over all its element's atoms, and its marks are the means around their 10% and 90% points. Its count includes its share of the bonds, so a formally empty shell has one too.", "What a shell has below the lowest energy that is counted, as in the 2s bands of N, O and F, is left out, so its count can be short.", "Energies are from the Fermi level, and states are counted down to −12 eV. A shell may have gaps between its marks, so its centre is a mean and needn't be a level. Weight in a distant band can pull a mark far out, and the centre too.", "Densities of states are of both spins, and are converged to about 5%, except beside narrow peaks and in dips. Those at the Fermi level are averaged over about 0.1 eV, so beside a steep edge they take in its tail.", "The rest of the states lies in shells that aren't named, such as most elements' outer s, or in no orbital, as between the atoms. Most metals' empty p shells aren't projected on, so their neighbours' counts and shares take in part of that weight.", "These states are calculated without spin–orbit coupling, which would split Hf 5d."], "caution": "The crystal's structure or ground state is in some doubt; see the notes after the results.", "values": {"filled_shells": {"Hf 5d": {"electrons_per_atom": 2.6, "centre_eV": -3.35, "lower_mark_eV": -6.8, "upper_mark_eV": -0.5}, "N 2p": {"electrons_per_atom": 4.1, "centre_eV": -5.49, "lower_mark_eV": -7.1, "upper_mark_eV": -3.6}}, "states_at_the_fermi_level_per_eV_per_atom": 0.38, "mean_states_per_eV_per_atom_in_ranges_from_the_fermi_level": {"−1.5 to 0 eV": 0.41, "−0.3 to 0 eV": 0.38, "0 to 0.3 eV": 0.37, "0 to 1.5 eV": 0.31}, "shares_at_the_fermi_level_percent": {"Hf 5d": 78, "N 2p": 12, "the rest": 10}, "states_at_the_fermi_level_per_eV_per_atom_of_its_element": {"Hf 5d": 0.52, "N 2p": 0.1}}, "structure": {"cell": {"a": 3.183, "c": 31.679}, "sites": [["Hf", "3a", 0, 0, 0], ["Hf", "3a", 0, 0, 0.165], ["Hf", "3a", 0, 0, 0.4155], ["Hf", "3a", 0, 0, 0.5843], ["N", "3a", 0, 0, 0.2896], ["N", "3a", 0, 0, 0.7887], ["N", "3a", 0, 0, 0.8764]], "relaxed_in": "r²SCAN", "starting_structure": "a calculated one from the Materials Project"}, "ground_state": {"method": "r²SCAN", "program": "our DFT code", "energy_above_hull_meV_per_atom": 53, "magnetic_order": "ferromagnetic"}, "notes_on_the_results": {"notes": ["Within 1.5 eV of the Fermi level the density of states, per eV and atom and averaged over about 0.1 eV, is highest (0.50) at −0.30 eV. It stays above half of that from −1.88 to +0.23 eV, which reaches beyond those 1.5 eV. Within 1.5 eV of the Fermi level it is lowest (0.12) at +0.35 eV.", "The remaining notes are on the crystal's structure and ground state.", "DFT often gives a metal weak moments that the real one lacks, so this one's may not be real."]}, "run_times": {"this_property": ["Our DFT code, r²SCAN single point with density of states (7 atoms, 13×13×13 k-mesh, 24×24×24 k-mesh for the density of states, spin-polarised): 3.0 min on 16 vCPUs (AMD EPYC)."]}}